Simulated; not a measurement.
{"formula": "NaInSe2", "space_group": "R-3m", "property": "relaxed structure and ground state", "method": {"name": "BLYP", "program": "dft", "in_general": "The crystal is relaxed with density functional theory in a plane-wave PAW code, using BLYP, a GGA functional, with spin. DFT starts from a learned potential's guess (PET-MAD or PET-OMat) where that lies near the starting structure, and from the starting structure too where the guess goes far. A few collinear magnetic orders are tried wherever a moment survives, and the relaxation keeps the starting symmetry unless such an order lowers it. All this is at 0 K, for perfectly ordered crystals, without zero-point energy, spin–orbit coupling, a Hubbard U or long-range dispersion forces."}, "structure": {"cell": {"a": 4.129, "c": 21.459}, "sites": [["Na", "3a", 0, 0, 0], ["In", "3b", 0, 0, 0.5], ["Se", "6c", 0, 0, 0.2403]], "relaxed_in": "BLYP", "starting_structure": "a measured one from the Crystallography Open Database", "before_relaxation": {"space_group": "R-3m", "cell": {"a": 3.972, "c": 20.89}, "sites": [["Na", "3a", 0, 0, 0], ["In", "3b", 0, 0, 0.5], ["Se", "6c", 0, 0, 0.24]]}}, "values": {"volume_Å3_per_atom": 26.41, "density_g_per_cm3": 4.65, "formation_energy_eV_per_atom": -0.808, "band_gap_eV": 0.71, "least_direct_gap_eV": 0.85, "magnetic_order": "none"}, "measured": ["Measured at an unlisted temperature: a = 3.972 Å and c = 20.890 Å (Hoppe et al., Zeitschrift für anorganische und allgemeine Chemie 309, 49, 1961; COD 1537426). The relaxed volume is 11.0% larger. In the measured cell, the relaxed fractional coordinates put every atom within 0.01 Å of its measured place."], "notes_on_the_results": {"notes": ["Relaxed NaInSe₂: space group R-3m, 4 atoms in the primitive cell, 26.41 Å³ per atom, 4.65 g/cm³", "Neighbours: Na has 6 Se at 3.11 Å [NaSe₆ octahedron, angles 83 to 97°]. In has 6 Se at 2.86 Å [InSe₆ octahedron]. Se has 3 In at 2.86 Å and 3 Na at 3.11 Å.", "Formation energy: −0.808 eV per atom, from bcc Na (space group Im-3m), tetragonal In (space group I4/mmm) and trigonal Se (space group P3_121).", "Magnetism: no moments survive from a start with parallel spins.", "Band gap (BLYP): 0.71 eV, indirect, from a point near k = (0, 0.14, 1) to Γ. The least direct gap is 0.85 eV, at Γ. Here k is in the reciprocal axes of the conventional cell."]}, "run_times": {"this_calculation": ["BLYP single point, 2 runs (4 atoms): 4 s (108 k-points, spin-polarised) and 5 s (392 k-points) on 4 vCPUs (Intel Xeon).", "BLYP relaxation, 2 runs (4 atoms): 5 s (196 k-points, 2 steps) and 7 s (108 k-points, 6 steps) on 4 vCPUs (Intel Xeon).", "BLYP single point with band energies, 2 runs (4 atoms, 256 k-points): 4 s (bands at 15 k-points) and 8 s (bands at 151 k-points) on 4 vCPUs (Intel Xeon).", "Together these used 2.2 vCPU-minutes."]}}